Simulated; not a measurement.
{"film": "borophosphosilicate glass with three B and two P to 14 Si", "gas": "O₂", "method": "Plane-wave PAW DFT in VASP 6.6.1, at Γ, in fixed periodic cells with one neutral molecule or atom of the gas. The learned potential PET-MAD-S 1.6, with D3, proposed the sites and paths, and chose the optimiser's steps. It knows no spin, so it was shown N₂ in place of O₂. The search can therefore miss places where O₂ takes an electron from the film or reacts with it. Any structure here was then relaxed on r²SCAN+rVV10's own forces, with a cutoff of 400 eV and VASP's standard PAW datasets for most non-metals. Those settings also gave the vibrations, and leave multiple bonds such as N₂'s about 1% too long. Energies are single points at those structures, with more accurate datasets and a cutoff of 600 eV, in r²SCAN+rVV10, rev-vdW-DF2, PBE0-D3(BJ) and r²SCAN. The last lacks long-range dispersion, and any of them may prefer another site or path than the first's. O₂ is held in its triplet. Energies have no zero-point or thermal term, unless they say so.", "cells": "The film is modelled by 5 periodic cells, with no surface, which were chosen from 12 for a low energy and a wide gap. Each was built from chosen groups, with no dangling bond, by Wooten, Winer and Weaire's bond switching on our own rough springs, at a chosen 2.18 g/cm³, so its chemistry is assumed, and a deposited film has more defects. The learned potential PET-MAD-S 1.6 then relaxed each, with or without a brief anneal, and kept whichever of 40 or more local disturbances lowered it, and r²SCAN+rVV10 relaxed it to zero stress. This case tried 5 of them, with their atoms relaxed again in VASP.", "check_against_measurements": "This case has no verdict of its own. r²SCAN+rVV10's medians, with zero-point energy, were compared with measurements by marks that were set beforehand. For He, Ne, H₂, O₂, Ar and N₂ in plain, melt-quenched amorphous SiO₂ they're 0.07 eV from silica glass's heats of solution on average, and five bind too strongly. That passes the mark of 0.1 eV, but is 64% of their mean size, so it shows little more than that they're small. SiO₂ of ordinary density that was built by bond switching does the same.", "known_errors": "These are in r²SCAN+rVV10, with percentages of the values' mean size. A case's cells scatter by 0.12 eV (33%) on average, as a standard deviation, so a median of five is itself rough. In cells of 22 films, nearly all of light elements, eight k-points, relaxing at the final settings, or single points in a second code (our DFT code) each moved the value by at most 0.006 eV (under 2%) on average, as did eight copies of the cell with one molecule, in the learned potential. A harder search from another seed found a site more than 0.05 eV lower in 1 of 30 cells, by 0.38 eV (57% of that one).", "film_alone": {"atoms_in_a_cell": {"Si": 28, "B": 6, "P": 4, "O": 75}, "density_g_per_cm3": 2.26, "median_gap_at_Γ_eV": {"r²SCAN+rVV10": 5.76, "rev-vdW-DF2": 5.02, "PBE0-D3(BJ)": 7.77, "r²SCAN": 5.89}}, "definitions": "A cell's energy of solution is that of moving one molecule or atom from the vacuum to the lowest site found in that cell, and is negative where it binds. The gas has to stay whole, with no new covalent bond, though it may bind to a metal's ion, and H₂O, NH₃, HF and H₂ to any cation. The potential relaxed it from dozens of starts in each cell, and r²SCAN+rVV10 from the lowest few of those. A real film also has rare sites that cells so small lack, which could hold the first of a gas more tightly. The gas's vibrations are harmonic, with the film held. One whose force constant is negative or under 0.05 eV/Å² is listed as soft, and is raised to that wherever it's used. The film's strain energy is that of its atoms as they stand, with the gas taken away, minus the relaxed film's. Two of the film's atoms count as bonded up to 0.33 Å beyond their covalent radii's sum, but not a metal to a metal, Si or Ge, nor two cations that only share an edge. A bond is listed as broken or made only if their distance also changes by more than 0.5 Å.", "cells_with_a_value": 5, "free_gas_in_r²SCAN+rVV10": {"bonds_Å": [1.224], "wavenumbers_per_cm": [1640]}, "median_energy_of_solution_eV": {"r²SCAN+rVV10": -0.3, "rev-vdW-DF2": -0.23, "PBE0-D3(BJ)": -0.17, "r²SCAN": -0.08}, "methods_with_dispersion_agree": {"on_the_sign": true, "spread_eV": 0.13, "as_a_percent_of_r²SCAN+rVV10's": 43}, "r²SCAN+rVV10's_median_with_the_gas's_zero-point_energy_eV": -0.28, "by_cell": {"cell 1": {"energy_above_the_free_gas_eV": {"r²SCAN+rVV10": -0.25, "rev-vdW-DF2": -0.2, "PBE0-D3(BJ)": -0.14, "r²SCAN": -0.03}, "r²SCAN+rVV10": {"zero-point_energy_above_the_free_gas's_eV": 0.03, "gas's_wavenumbers_per_cm": [50, 60, 90, 100, 150, 1640], "gas's_bonds_Å": [1.224], "nearest_contacts_Å": "O···O 2.87, O···O 2.91, O···O 3.02, O···O 3.05, O···O 3.06, O···O 3.22", "gas's_Bader_charge": -0.02, "gas's_share_of_its_free_spin": 0.99, "from_its_centre_to_the_untouched_film's_nearest_atom_Å": 2.84, "film's_largest_move_Å": "O 1.07", "film's_strain_energy_eV": 0.04, "part_of_that_which_stays_once_the_film_is_relaxed_without_the_gas_eV": 0.04, "film's_bonds_changed": "none", "gas's_atoms_from_its_centre_Å": "O 0.29 -0.54 0.04; O -0.29 0.54 -0.04", "film's_atoms_within_4_Å_of_that_centre": "O -2.94 -0.54 -0.01; O 2.39 1.56 0.92; O 1.83 1.89 -1.52; O -0.49 0.34 3.00; O -1.74 -1.18 -2.37; P 2.28 2.54 -0.31; O -2.86 0.86 2.04; O 2.12 -2.93 -0.40; Si -3.15 -0.99 -1.58; O 2.07 -0.02 3.04; P -3.32 -0.55 1.51; O 0.22 -0.11 -3.80; O -2.62 2.24 -1.78; Si 0.70 -0.39 3.82; Si -1.82 1.20 3.26; O -2.77 -1.65 2.30; Si 2.97 1.14 2.38; O 1.40 3.72 0.27"}}, "cell 2": {"energy_above_the_free_gas_eV": {"r²SCAN+rVV10": -0.29, "rev-vdW-DF2": -0.26, "PBE0-D3(BJ)": -0.22, "r²SCAN": -0.09}, "r²SCAN+rVV10": {"zero-point_energy_above_the_free_gas's_eV": 0.02, "gas's_wavenumbers_per_cm": ["soft", 30, 50, 90, 100, 1630], "gas's_bonds_Å": [1.225], "nearest_contacts_Å": "O···O 3.05, O···B 3.09, O···O 3.14, O···O 3.16, O···O 3.20, O···O 3.24", "gas's_Bader_charge": -0.01, "gas's_share_of_its_free_spin": 0.99, "from_its_centre_to_the_untouched_film's_nearest_atom_Å": 3.11, "film's_largest_move_Å": "O 0.02", "film's_strain_energy_eV": 0.0, "film's_bonds_changed": "none", "gas's_atoms_from_its_centre_Å": "O 0.54 0.24 0.16; O -0.54 -0.24 -0.16", "film's_atoms_within_4_Å_of_that_centre": "O 0.21 1.62 -2.66; O -0.80 3.03 -0.66; O -0.51 -2.20 2.29; B 1.55 1.74 -2.35; O 2.80 -1.62 1.04; O -0.39 2.90 1.92; O -0.18 -1.25 -3.27; O -2.47 0.09 -2.75; Si -0.79 2.84 -2.25; B 0.08 -1.61 3.36; O 1.90 2.85 -1.60; O 2.48 0.84 -2.76; Si -1.25 3.62 0.75; O 1.44 -1.49 3.34"}}, "cell 3": {"energy_above_the_free_gas_eV": {"r²SCAN+rVV10": -0.33, "rev-vdW-DF2": -0.22, "PBE0-D3(BJ)": -0.16, "r²SCAN": -0.07}, "r²SCAN+rVV10": {"zero-point_energy_above_the_free_gas's_eV": 0.03, "gas's_wavenumbers_per_cm": [70, 80, 100, 110, 120, 1640], "gas's_bonds_Å": [1.223], "nearest_contacts_Å": "O···O 2.91, O···O 2.97, O···O 2.98, O···O 2.99, O···O 3.00, O···O 3.03", "gas's_Bader_charge": -0.02, "gas's_share_of_its_free_spin": 0.99, "from_its_centre_to_the_untouched_film's_nearest_atom_Å": 3.01, "film's_largest_move_Å": "O 0.05", "film's_strain_energy_eV": 0.0, "film's_bonds_changed": "none", "gas's_atoms_from_its_centre_Å": "O 0.47 0.39 -0.01; O -0.47 -0.39 0.01", "film's_atoms_within_4_Å_of_that_centre": "O -0.55 -0.15 2.98; O 2.03 -2.20 0.90; O -1.82 2.55 -0.34; O 0.01 2.32 2.25; O 2.57 -0.55 -1.88; O -0.73 -2.23 -2.23; O 0.12 2.44 -2.17; Si -0.54 3.31 -0.98; O -2.43 -1.71 1.92; Si -1.16 -1.64 2.98; O 0.05 -3.59 -0.09; O -0.09 -2.69 2.41; O -2.87 -0.72 -2.09; Si 0.88 -3.28 1.26; O 2.51 2.21 1.41; O -3.61 -0.14 0.43; O 0.64 3.60 0.08; Si 1.19 3.14 1.52; O 3.26 1.54 -1.03; Si -0.17 1.32 3.51; O 3.73 -0.15 0.92; Si 0.19 -3.45 -1.69; Si 3.13 -1.40 1.75; B 3.31 0.58 -2.00; Si 3.61 1.41 0.55; O 2.40 -0.80 3.06"}}, "cell 4": {"energy_above_the_free_gas_eV": {"r²SCAN+rVV10": -0.3, "rev-vdW-DF2": -0.23, "PBE0-D3(BJ)": -0.17, "r²SCAN": -0.08}, "r²SCAN+rVV10": {"zero-point_energy_above_the_free_gas's_eV": 0.03, "gas's_wavenumbers_per_cm": [50, 70, 80, 110, 130, 1630], "gas's_bonds_Å": [1.224], "nearest_contacts_Å": "O···O 2.89, O···O 2.95, O···O 3.06, O···O 3.07, O···O 3.18, O···O 3.20", "gas's_Bader_charge": -0.01, "gas's_share_of_its_free_spin": 0.99, "from_its_centre_to_the_untouched_film's_nearest_atom_Å": 2.84, "film's_largest_move_Å": "O 0.11", "film's_strain_energy_eV": 0.01, "film's_bonds_changed": "none", "gas's_atoms_from_its_centre_Å": "O -0.39 0.26 0.39; O 0.39 -0.26 -0.39", "film's_atoms_within_4_Å_of_that_centre": "O -0.65 -2.53 1.32; O 0.71 2.82 -0.34; O -2.53 -1.80 -0.39; O -2.09 -0.12 -2.40; O 1.25 -1.44 2.71; O 2.93 1.42 -0.72; O 3.02 0.17 1.54; Si 2.18 -0.16 2.85; O -0.40 -2.31 -2.76; Si -2.04 -2.94 0.63; O -1.33 0.46 3.46; O 1.90 -2.70 -1.75; Si 3.73 0.29 0.10; O 1.27 1.05 3.36; Si 2.29 2.89 -0.77; Si 0.26 -2.70 2.63; Si -3.09 -1.25 -1.81; O 3.66 -1.11 -0.71"}}, "cell 5": {"energy_above_the_free_gas_eV": {"r²SCAN+rVV10": -0.31, "rev-vdW-DF2": -0.24, "PBE0-D3(BJ)": -0.2, "r²SCAN": -0.09}, "r²SCAN+rVV10": {"zero-point_energy_above_the_free_gas's_eV": 0.02, "gas's_wavenumbers_per_cm": [40, 60, 70, 100, 120, 1620], "gas's_bonds_Å": [1.226], "nearest_contacts_Å": "O···O 3.05, O···O 3.06, O···O 3.08, O···B 3.10, O···O 3.14, O···O 3.15", "gas's_Bader_charge": -0.02, "gas's_share_of_its_free_spin": 0.99, "from_its_centre_to_the_untouched_film's_nearest_atom_Å": 3.01, "film's_largest_move_Å": "O 0.07", "film's_strain_energy_eV": 0.0, "film's_bonds_changed": "none", "gas's_atoms_from_its_centre_Å": "O 0.11 0.36 0.49; O -0.11 -0.36 -0.49", "film's_atoms_within_4_Å_of_that_centre": "O 1.64 1.68 -1.96; O 3.02 -0.01 -1.04; B 2.36 0.55 -2.13; O 2.44 -2.03 0.55; O -2.45 -2.14 0.63; O -0.49 -1.02 3.14; O -3.42 -0.26 -0.58; O -2.38 0.69 2.45; O -0.45 3.16 -1.43; Si 0.37 2.45 -2.62; O -2.23 -2.05 -1.96; O 0.32 3.44 1.05; P -3.05 -1.77 -0.79; O -0.60 1.41 -3.38; Si 3.29 -1.59 -0.79; O 0.94 2.25 2.94"}}}, "run_times": ["r²SCAN+rVV10 relaxation and vibrations of the free gas, in VASP (2 atoms): 442 s on 16 vCPUs (AMD EPYC).", "single points in r²SCAN+rVV10, then rev-vdW-DF2, then r²SCAN, then PBE0-D3(BJ), in VASP, 16 runs (2 to 115 atoms): 340 to 3,751 s each on 16 vCPUs (AMD EPYC, Intel Xeon).", "r²SCAN+rVV10 relaxation of the film alone, in VASP, 12 runs (113 atoms): 315 to 2,416 s each on 16 vCPUs (AMD EPYC, Intel Xeon).", "the search for sites and paths with the learned potential PET-MAD-S 1.6, 5 runs (115 atoms): 2,172 to 5,203 s each on 16 vCPUs (AMD EPYC, Intel Xeon).", "r²SCAN+rVV10 relaxation of the gas at a site, in VASP, 17 runs (115 atoms): 403 to 1,279 s each on 16 vCPUs (AMD EPYC, Intel Xeon).", "r²SCAN+rVV10 search for the saddle at a top, in VASP, 10 runs (115 atoms): 919 to 5,218 s each on 16 vCPUs (AMD EPYC, Intel Xeon).", "r²SCAN+rVV10 relaxations from both sides of the highest top, in VASP, 5 runs (115 atoms): 2,901 to 5,470 s each on 16 vCPUs (AMD EPYC).", "single points in r²SCAN+rVV10, in VASP, 10 runs (113 atoms): 209 to 316 s each on 16 vCPUs (AMD EPYC, Intel Xeon).", "r²SCAN+rVV10 vibrations of the gas in the held film, in VASP, 10 runs (115 atoms): 1,166 to 2,523 s each on 16 vCPUs (AMD EPYC, Intel Xeon)."]}